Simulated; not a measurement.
{"material": "amorphous Si₈₄Al₁₀B₆ oxide", "nominal_atomic_percent": {"Al": 3.42, "B": 2.05, "O": 65.75, "Si": 28.77}, "how_its_cells_were_made": "The learned potential PET-MAD-S 1.6 cooled 6 melts of about 101 atoms (starting temperature 4300 to 4500 K) at 120 K/ps, with its pressure corrected to DFT's, to 45% of their starting temperature, and then to 300 K in a few ps. VASP, in r²SCAN+rVV10 without spin, then relaxed each glass's atoms and volume at 0 K. Springs kept the hot anions from pairing. So fast a quench leaves more disorder than a real glass has, and the composition may really crystallise or unmix.", "cell": "Number 5 of 6. One cell's values scatter about the glass's.", "atoms_in_the_cell": {"Al": 4, "B": 2, "O": 67, "Si": 29}, "structure": {"method": "A learned potential's quench, last relaxed in r²SCAN+rVV10 by our DFT code.", "cubic_cell_side_angstrom": 11.311, "positions_angstrom": {"Al": [[1.46, 5.34, 6.53], [10.35, 7.45, 5.32], [1.33, 7.71, 4.23], [8.92, 7.3, 8.27]], "B": [[3.07, 5.08, 1.53], [6.37, 4.68, 11.27]], "O": [[4.88, 9.54, 3.95], [3.98, 3.03, 6.01], [11.19, 9.95, 10.59], [3.9, 1.74, 11.08], [8.34, 4.02, 3.36], [7.1, 0.22, 4.05], [0.25, 10.45, 1.9], [8.17, 6.31, 1.99], [8.03, 4.51, 6.07], [0.62, 1.33, 9.03], [3.85, 9.48, 6.59], [3.75, 7.06, 10.85], [1.98, 11.21, 0.0], [7.75, 6.07, 8.22], [9.34, 10.66, 3.2], [7.41, 0.25, 1.45], [9.82, 6.61, 3.93], [4.42, 10.49, 0.3], [3.25, 3.81, 9.51], [4.56, 1.13, 4.32], [8.85, 1.28, 8.13], [2.16, 1.9, 4.14], [6.25, 1.2, 6.29], [1.75, 5.98, 9.56], [9.61, 10.12, 8.48], [10.72, 6.17, 1.34], [8.54, 2.07, 5.22], [6.01, 4.87, 2.66], [11.17, 8.91, 4.29], [8.48, 10.93, 6.23], [9.55, 7.71, 6.78], [7.64, 3.49, 8.57], [2.67, 10.65, 4.48], [2.92, 8.01, 4.72], [7.42, 4.19, 0.7], [5.69, 4.64, 7.28], [5.81, 8.57, 10.38], [5.15, 8.06, 1.53], [1.59, 4.11, 5.31], [1.88, 1.74, 6.75], [4.31, 10.31, 8.97], [7.14, 9.26, 2.73], [1.27, 7.74, 11.29], [3.25, 0.62, 2.13], [5.76, 7.16, 3.8], [5.6, 3.79, 10.57], [0.94, 4.35, 7.9], [10.98, 0.31, 6.82], [0.98, 3.5, 10.48], [6.44, 11.12, 10.18], [8.01, 1.68, 10.61], [1.27, 7.51, 2.56], [6.25, 3.17, 4.68], [9.4, 7.99, 9.77], [2.55, 8.38, 8.87], [3.62, 5.79, 2.58], [6.11, 6.04, 11.27], [3.72, 4.04, 0.95], [9.82, 8.45, 2.02], [11.07, 1.2, 0.15], [8.75, 10.35, 10.98], [1.84, 5.4, 1.07], [0.68, 6.73, 5.62], [9.97, 3.0, 9.73], [3.15, 5.53, 7.02], [1.91, 10.68, 7.86], [4.6, 5.23, 4.9]], "Si": [[4.06, 3.34, 10.83], [1.72, 4.4, 9.32], [9.74, 9.55, 9.99], [7.85, 3.49, 4.82], [3.13, 0.69, 3.71], [4.97, 5.79, 3.46], [1.02, 0.69, 7.62], [4.37, 4.76, 6.39], [3.15, 9.67, 8.06], [7.77, 10.75, 2.81], [0.42, 11.02, 0.37], [3.62, 9.4, 4.97], [9.51, 0.0, 7.43], [2.34, 7.35, 10.12], [7.62, 0.75, 5.47], [0.0, 2.25, 10.22], [5.27, 2.09, 5.35], [0.93, 6.73, 1.23], [8.56, 2.38, 9.27], [9.65, 6.86, 2.35], [10.54, 9.61, 2.87], [5.23, 10.09, 10.27], [5.24, 7.4, 0.05], [7.55, 4.84, 2.19], [2.24, 2.7, 5.53], [5.72, 8.53, 2.97], [3.4, 0.41, 0.55], [7.3, 4.7, 7.54], [7.66, 0.21, 11.16]]}}, "density": {"method": "The volume that VASP's r²SCAN+rVV10 gave after the learned potential's quench.", "known_error": "It was 4% from the measured density (root mean square) in 45 oxide glasses and dense films.", "g_per_cm3": 2.31}, "thermal_conductivity": {"method": "Calculated by the harmonic theory of Allen and Feldman, in r²SCAN+rVV10 without spin, by our plane-wave PAW DFT code. That relaxed the cell's atoms again at its volume, to 0.003 eV/Å, and found its force constants by perturbation theory, at 500 eV and Γ. They were interpolated to 4×4×4 wavevectors, with the long-ranged forces of the Born charges. A mode's diffusivity sums its couplings to the others by the heat flux, and we gave that sum's delta function a Gaussian's standard deviation of 1.5 meV, which is four spacings of the lower half of the modes. The modes have Bose–Einstein statistics, and the structure is frozen at every temperature. Anharmonicity, the long free paths of sound waves, any electrons' heat and a film's interfaces are left out.", "known_error": "It usually reads low, and it failed its check on films. For about 55 bulk oxide glasses at room temperature, it gave a median 0.8 of the measured value, and 0.65 to 1.1 for eight in ten. About a quarter of those were measured as diffusivities, which we multiplied by our own heat capacities. For 19 oxide and nitride films the median was 0.8 too, but that range was 0.5 to 1.6, and it predicted the changes between one laboratory's films no better than assuming none. In–Zn and In–Ga–Zn oxides read 0.45 to 0.75, and no oxide of Hf or Zr could be checked. Other temperatures are nearly unchecked, and the cold values can be much lower still, as Si₃N₄'s was at 100 K.", "at_300_k_w_per_m_k": 0.921, "along_x_y_and_z_at_300_k_w_per_m_k": [0.901, 0.915, 0.949], "by_temperature_w_per_m_k": {"100 K": 0.457, "150 K": 0.635, "200 K": 0.761, "250 K": 0.852, "300 K": 0.921, "400 K": 1.02, "500 K": 1.08, "600 K": 1.12}}, "dielectric_response": {"method": "Perturbation theory in r²SCAN+rVV10 by our DFT code, on a shifted 2×2×2 mesh, with the ions' part from the harmonic modes at Γ. One soft mode can dominate that part in a cell.", "known_error": "These weren't themselves checked against measurements. In 356 oxide cells both constants were a median 2% above those of a method in VASP, whose static constant erred by about 25% against measured oxides. That one was 1.6 to 1.8 times too high for five of nine films with much La or Zr, and only 0.4 to 0.6 of the four highest measured constants, those of Nb₂O₅, SrTa₂O₆, LaLuO₃ and a bismuth borate.", "electronic_dielectric_constant": 2.22, "static_dielectric_constant": 4.12, "mean_born_charges_e": {"Al": 2.56, "B": 2.24, "O": -1.61, "Si": 3.22}}, "run_times": ["r²SCAN+rVV10 relaxation, perturbation theory with a field and Allen–Feldman sums in our DFT code (102 atoms): 431 s on 16 vCPUs (AMD EPYC)."]}